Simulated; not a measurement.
{"property": "migration barrier of a dopant or an impurity", "host": "W", "host_structure": "bcc", "guest": "Si", "defect": "Si on a site of W, paired with a vacancy of W", "definition": "The highest point of the lowest path that was found on which the guest can travel without end in at least one direction, counted from the defect's lowest form (a form is a relaxed local minimum). As for diffusion in equilibrium, the path needn't pass through that form, though a guest that starts there has to get out of it first. Only paths on which the vacancy stays within 4.5 Å of the guest's site count, so the path has any way that the vacancy needs round the guest as well as their exchange. It leaves out the energy to form the vacancy.", "method": "Plane-wave PAW DFT in our DFT code, on the host's r²SCAN lattice, with the supercell fixed and all atoms free. Forms were relaxed from many starts and joined by climbing-image elastic bands, in r²SCAN at 420 eV, in 128 sites with 2×2×2 k-points. In all it took 11 relaxations and 11 bands in r²SCAN. r²SCAN's barrier is from single points on the deciding structures, at 520 eV with 4×4×4 k-points. It has no spin polarisation. There is no zero-point, thermal, spin–orbit or added dispersion term.", "known_errors": "r²SCAN missed 10 measured activation energies of solutes in Cu and Al by 0.23 eV on average (at worst 0.56 too low). No other host was checked. The search can miss a lower form or path. A second one, with other random starts and twice the effort, moved 3 of 97 barriers by over 0.1 eV. VASP, on the same structures, came within 0.02 eV of 18 r²SCAN barriers of closed-shell defects in hosts with a gap, on average, and 0.11 at worst.", "migration_barrier_eV": {"r2SCAN": 2.05}, "r2SCAN_barrier_is_for_travel": "in all three dimensions", "highest_hop_in_which_the_guest_moves": {"top_over_the_lowest_form_eV": {"r2SCAN": 0.37}, "top_over_its_own_lower_end_in_r2SCAN_as_relaxed_eV": 0.37}, "diffusion_by_thermal_vacancies": {"about": "The activation energy is the formation energy, less the binding (positive if they attract), plus the migration barrier, all in r²SCAN.", "r2SCAN_vacancy_formation_eV": 3.67, "r2SCAN_binding_of_the_lowest_pair_eV": 0.4, "r2SCAN_activation_energy_eV": 5.32}, "directions": {"about": "These are r²SCAN's as relaxed, and those by extent count from form A. Directions and planes are in the conventional cell, and stand for their equivalents, which together may span more dimensions than one path does. All but the lowest had a lighter search, and so are upper bounds.", "r2SCAN_barriers_by_extent_of_travel_eV": {"in all three dimensions": 1.86}}, "path": {"about": "Structures and energies here are r²SCAN's as relaxed, before the final single points, and energies count from form A. A letter stands for all of a form's copies by symmetry, and a hop may be taken either way. Up to five of the lowest forms are listed, with those on the path. Other atoms than those named may lie well off their sites.", "forms": {"A": {"r2SCAN_energy_eV": 0.0, "is": "Si on a site of W, with a site of W empty 2.7 Å from its own. Nearest to the guest are 10 W at 2.70 to 3.01 Å and 3 W at 3.26 Å."}, "B": {"r2SCAN_energy_eV": 0.33, "is": "Si on a site of W, with a site of W empty 3.2 Å from its own. Nearest to the guest are 8 W at 2.73 to 2.77 Å and 5 W at 3.13 to 3.17 Å."}, "C": {"r2SCAN_energy_eV": 0.39, "is": "Si on a site of W, with a site of W empty 4.5 Å from its own. Nearest to the guest are 8 W at 2.75 to 2.76 Å and 6 W at 3.13 to 3.15 Å."}}, "hops": [{"hop": 1, "between": ["A", "B"], "largest_moves": "W by 2.7 Å", "r2SCAN_energies_along_it_eV": [0.0, 0.41, 1.57, 1.86, 1.74, 1.43, 0.78, 0.33], "is_the_highest": true}, {"hop": 2, "between": ["A", "A"], "largest_moves": "Si by 2.4 Å", "r2SCAN_energies_along_it_eV": [0.0, 0.12, 0.3, 0.37, 0.29, 0.11, 0.0]}], "a_sequence_of_hops_that_repeats": [1, 1, 2], "at_the_highest_saddle": "Nearest to the guest are 8 W at 2.65 to 2.80 Å and at least 4 W at 3.08 to 3.16 Å."}, "r2SCAN_as_relaxed_by_sites_in_the_supercell_eV": {"128": 1.86}, "structures": {"about": "The cells are the host's r²SCAN ones. The atoms are those within 4.5 Å of the guest, in Å from it, as r²SCAN relaxed them. The saddle needn't lie beside the lowest form.", "space_group": "Im-3m (229)", "conventional_cell_ang": [[3.169, 0.0, 0.0], [0.0, 3.169, 0.0], [0.0, 0.0, 3.169]], "supercell_ang": [[0.0, 12.676, 0.0], [12.676, 0.0, 0.0], [0.0, 0.0, -12.676]], "lowest_form": ["Si 0.00 0.00 0.00", "W 1.48 -1.69 -1.49", "W 1.48 1.49 1.69", "W -1.69 1.49 -1.49", "W 1.47 -1.69 1.69", "W -1.69 -1.69 -1.47", "W -1.69 1.47 1.69", "W -1.68 -1.68 1.68", "W 3.00 -0.09 0.09", "W -0.10 -0.09 -3.00", "W -0.10 3.00 0.09", "W -0.12 -0.11 3.26", "W -0.11 -3.26 0.11", "W -3.26 -0.11 0.11", "W 3.04 3.04 0.10", "W 3.04 -0.10 -3.04", "W -0.10 3.04 -3.04", "W 3.05 -0.11 3.28", "W 3.05 -3.29 0.11", "W -0.11 -3.28 -3.05", "W -0.11 3.05 3.28", "W -3.29 -0.11 -3.05", "W -3.29 3.05 0.11"], "highest_saddle": ["Si 0.00 0.00 0.00", "W 2.50 0.63 -0.63", "W -1.54 1.59 -1.59", "W -1.55 1.58 1.60", "W -1.55 -1.60 -1.58", "W -1.55 -1.59 1.59", "W 1.62 -1.56 1.56", "W 1.59 -1.65 -1.61", "W 1.59 1.61 1.65", "W 0.09 3.08 -0.02", "W 0.09 0.02 -3.08", "W -3.11 -0.01 0.01", "W 0.03 -3.16 0.01", "W 0.03 -0.01 3.16", "W -3.12 -0.01 -3.16", "W -3.12 3.16 0.01", "W 0.05 3.15 -3.15", "W -3.13 -3.17 0.00", "W -3.13 0.00 3.17", "W 0.04 -3.16 3.16", "W 3.20 -3.14 0.00", "W 3.20 0.00 3.14", "W 0.03 3.17 3.19", "W 0.03 -3.19 -3.17"]}, "warnings_in_any_run_including_those_set_aside": {"cutoff_below_recommended": "The cutoff of 420 eV is below the recommended 500 eV."}, "run_times": ["a stretch of the search, which is many r²SCAN relaxations and elastic bands, in our DFT code, 3 runs (127 atoms): 1,200 to 6,397 s each on 32 vCPUs (AMD EPYC).", "r²SCAN single point, at the higher cutoff and on the finer mesh, in our DFT code, 3 runs (127 atoms): 343 to 458 s each on 16 vCPUs (AMD EPYC).", "r²SCAN single point, at the higher cutoff and on the finer mesh, in our DFT code, 3 runs (127 atoms): 443 to 502 s each on 32 vCPUs (AMD EPYC).", "r²SCAN relaxation and single point of a cell without the pair, in our DFT code, 3 runs (127 to 128 atoms): 449 to 522 s each on 16 vCPUs (AMD EPYC).", "r²SCAN relaxation and single point of a cell without the pair, in our DFT code, 3 runs (127 to 128 atoms): 595 to 674 s each on 32 vCPUs (AMD EPYC)."]}